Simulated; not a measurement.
{"formula": "C8H14Cu2N6O5", "space_group": "C2/c", "property": "effective masses", "method": {"name": "r²SCAN+rVV10 without spin–orbit coupling or phonons, as the bare bands' conductivity masses, averaged over each edge's carriers at 300 K", "program": "The DFT code and BoltzTraP2 26.3.1"}, "notes": ["A carrier's mass is the harmonic mean over directions.", "The distance to the next band is the least at one k-point, among the states within 0.1 eV of the edge.", "The moments are held in their order, which a real crystal may have lost at 300 K. Another order, even of nearly the same energy, can halve or double a heavy mass.", "Values are capped at 50 mₑ. A heavier mass is only rough, and the interpolation's noise can make it far too light.", "The remaining notes are on the crystal's structure and ground state.", "r²SCAN binds monovalent Cu in oxides too weakly against divalent Cu and the metal, by about 0.1 eV for each Cu atom in our test against measurement. So it makes Cu₂O unstable against CuO and Cu, though the real one is stable.", "Without a U, the gap in r²SCAN+rVV10 of a compound with moments on an open d shell can be several times too narrow.", "r²SCAN+rVV10 can choose the wrong magnetic order, or give one to a crystal that really has none."], "caution": "Some of these results are doubtful; see the notes after them.", "values": {"electron_mass_mₑ": "over 50", "electron_masses_by_direction_mₑ": {"along [101]": "over 50", "along b": "over 50", "at 14° from [10−1]": "over 50"}, "electron_density_of_states_mass_mₑ": 18, "effective_density_of_conduction_states_at_300_K_per_cm3": 2e+21, "distance_to_the_next_conduction_band_of_its_spin_eV": 0.0, "hole_mass_mₑ": 32, "hole_masses_by_direction_mₑ": {"at 3° from [101]": 16, "at 16° from [10−1]": 44, "along b": "over 50"}, "hole_density_of_states_mass_mₑ": 14, "effective_density_of_valence_states_at_300_K_per_cm3": 1.4e+21, "distance_to_the_next_valence_band_of_its_spin_eV": 0.0}, "structure": {"cell": {"a": 12.894, "b": 6.255, "c": 16.031, "beta": 107.61}, "sites": [["Cu", "8f", 0.0522, 0.2342, 0.0154], ["C", "8f", 0.1077, 0.4054, 0.1888], ["C", "8f", 0.1845, 0.1937, 0.5769], ["C", "8f", 0.2141, 0.3215, 0.1781], ["C", "8f", 0.2271, 0.2295, 0.9514], ["O", "4e", 0, 0.9338, 0.25], ["O", "8f", 0.1239, 0.2241, 0.9167], ["O", "8f", 0.219, 0.2855, 0.399], ["N", "8f", 0.0164, 0.2891, 0.1273], ["N", "8f", 0.0888, 0.164, 0.5572], ["N", "8f", 0.1971, 0.2961, 0.0854], ["H", "8f", 0.0067, 0.144, 0.1533], ["H", "8f", 0.0415, 0.1566, 0.7979], ["H", "8f", 0.0554, 0.3683, 0.3839], ["H", "8f", 0.0979, 0.4256, 0.6716], ["H", "8f", 0.1075, 0.3849, 0.2564], ["H", "8f", 0.2175, 0.0721, 0.7921], ["H", "8f", 0.2333, 0.1651, 0.2098]], "relaxed_in": "r²SCAN+rVV10", "starting_structure": "a measured one from the Crystallography Open Database"}, "ground_state": {"method": "r²SCAN+rVV10", "program": "dft", "energy_above_hull_meV_per_atom": 168, "magnetic_order": "antiferromagnetic"}, "notes_on_the_results": {"notes": ["Electrons: 60 mₑ along [101], 110 along b and 240 at 14° from [10−1], with a harmonic mean of 100. Their density-of-states mass, with all bands and valleys, is 18.4 mₑ. At the edge's own wavevector, the next band of its spin lies 0.02 eV higher. Among the states within 0.1 eV of the edge, that vertical distance falls to zero.", "Holes: 16.4 mₑ at 3° from [101], 43.6 at 16° from [10−1] and 89 along b, with a harmonic mean of 31.6. Their density-of-states mass, with all bands and valleys, is 14.5 mₑ. At the edge's own wavevector, the next band of its spin lies 0.01 eV lower. Among the states within 0.1 eV of the edge, that vertical distance falls to zero.", "The gap of these bands, 1.74 eV, is well under HSE06's, 3.88, but HSE06 can overstate the gaps of such compounds, so either may be the nearer.", "The magnetic cell is twice as large as the crystal's primitive cell. That folds the bands, so the next band can be the same one, brought from another wavevector.", "The interpolation failed our checks on a uniform k-mesh of 48 points, so these masses are from one of 120, with any finer points near the band edges.", "The remaining notes are on the crystal's structure and ground state.", "Its volume ends 10% smaller and its cell's b ends 9% shorter than in the measured structure from which it began. The calculation leaves out thermal and zero-point expansion."], "on_the_method": {"known_error": "We have no test on magnets or on crystals of molecules or on bands as narrow as its electrons' and holes', whose masses depend strongly on the functional, and whose real carriers often hop as small polarons."}}, "run_times": {"this_property": ["r²SCAN+rVV10 single point with band energies, 17 runs (140 atoms, 36 k-points, spin-polarised): from 69 s (bands at 1 k-point) to 11 min (bands at 160 k-points) on 16 vCPUs (Intel Xeon), summing to 96 min.", "BoltzTraP2, band interpolation and Boltzmann transport, 2 runs (140 atoms, 22 bands): 3 s (66 irreducible k-points) and 5 s (343 irreducible k-points) on 4 vCPUs (Intel Xeon).", "Together these used 26 vCPU-hours."]}}